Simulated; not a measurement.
{"formula": "CsNaHfO3", "space_group": "Cmcm", "property": "orbital make-up of the electronic states", "method": {"name": "r²SCAN, with Löwdin's projections of the states", "program": "our DFT code", "known_error": "In our tests on 61 crystals, our DFT code and VASP agreed within 0.05 eV on a centre and 1 point on a share nine times in ten, but another choice of orbitals often changes a share by 10 to 60% of itself, and typically moves a centre by 0.1 eV, or by 0.3 for an early metal's d and 0.7 for a metal's p."}, "notes": ["Our DFT code projects the states on free atoms' orbitals, made orthogonal by Löwdin's method, and our own script averages over energy, so counts and shares are approximate.", "A shell's centre is the mean energy of the middle 80% of its filled states, over all its element's atoms, and its marks are the means around their 10% and 90% points. Its count includes its share of the bonds, so a formally empty shell has one too.", "What a shell has below the lowest energy that is counted, as in the 2s bands of N, O and F, is left out, so its count can be short.", "Energies are from the valence-band top, and states are counted down to −12 eV, or −17 for Cs 5p. A shell may have gaps between its marks, so its centre is a mean and needn't be a level. Weight in a distant band can pull a mark far out, and the centre too.", "The shares of the highest filled and the lowest empty state are means over any states that are degenerate with them. Those within 0.3 eV can differ, since a flatter band nearby can outweigh that state.", "The empty d shell of Cs isn't projected on, so the other atoms' shares take in part of that weight.", "These states are calculated without spin–orbit coupling, which would split Cs 5p and Hf 5d.", "The remaining notes are on the crystal's structure and ground state.", "The gap in r²SCAN is typically 20 to 30% too narrow, by our tests."], "caution": "Some of these results are doubtful; see the notes after them.", "structure": {"cell": {"a": 6.138, "b": 11.51, "c": 5.897}, "sites": [["Cs", "4c", 0, 0.2306, 0.25], ["Na", "4c", 0, 0.9252, 0.25], ["Hf", "4c", 0, 0.5529, 0.25], ["O", "4c", 0, 0.7179, 0.25], ["O", "8e", 0.2821, 0, 0]], "relaxed_in": "r²SCAN", "starting_structure": "a calculated one, made by putting other elements into a structure from the Materials Project or the Crystallography Open Database and relaxing it with the learned potential PET-OMat"}, "values": {"filled_shells": {"Cs 5p": {"electrons_per_atom": 5.9, "centre_eV": -6.98, "lower_mark_eV": -7.2, "upper_mark_eV": -6.1}, "Hf 5d": {"electrons_per_atom": 1.9, "centre_eV": -2.28, "lower_mark_eV": -3.9, "upper_mark_eV": -1.2}, "O 2p": {"electrons_per_atom": 5.1, "centre_eV": -1.44, "lower_mark_eV": -2.9, "upper_mark_eV": -0.4}}, "shares_within_0.3_eV_of_the_valence_band_top_percent": {"O 2p": 94, "Hf 5d": 1, "the rest": 5}, "shares_within_0.3_eV_of_the_conduction_band_bottom_percent": {"Hf 5d": 7, "O 2p": 2, "the rest": 91}, "shares_of_the_highest_filled_state_percent": {"O 2p": 93, "Hf 5d": 1, "the rest": 6}, "shares_of_the_lowest_empty_state_percent": {"Hf 5d": 4, "O 2p": 1, "the rest": 95}}, "ground_state": {"method": "r²SCAN", "program": "our DFT code", "energy_above_hull_meV_per_atom": 34, "magnetic_order": "none"}, "notes_on_the_results": {"notes": ["The highest energy at which Cs 5p holds most of the states is −6.53 eV, and the next band begins 3.00 eV above that.", "The rest of the states lies in shells that aren't named, such as most elements' outer s, or in no orbital, as between the atoms. At the conduction-band bottom it is so large that the named shells are a poor description. Most metals' empty p shells aren't projected on, so their neighbours' counts and shares take in part of that weight."]}, "run_times": {"this_property": ["Our DFT code, r²SCAN single point with density of states (12 atoms, 5×5×5 k-mesh, 10×10×10 k-mesh for the density of states): 28 s on 16 vCPUs (Intel Xeon)."]}}